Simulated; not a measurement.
{"formula": "Sc3ZrRu4", "space_group": "R-3m", "property": "plasma frequency and Fermi velocity", "method": {"name": "r²SCAN", "program": "Our DFT code and BoltzTraP2 26.3.1", "known_error": "In our tests on 28 metals, its plasma frequencies missed the measured ones by 13% in the median and were mostly too high, most of all in the magnets Fe and FeSn, at 1.7 and 2.6 times the measured."}, "notes": ["BoltzTraP2 interpolated the bands from 1248 irreducible k-points. The sums over the Fermi surface are at 300 K, without spin–orbit coupling. The plasma frequency is Drude's, unscreened. All electrons are taken to have one mean free path λ, which isn't calculated. Correlations that make electrons heavier are left out."], "structure": {"cell": {"a": 4.54, "c": 22.196}, "sites": [["Sc", "3a", 0, 0, 0], ["Sc", "6c", 0, 0, 0.2518], ["Zr", "3b", 0, 0, 0.5], ["Ru", "6c", 0, 0, 0.1259], ["Ru", "6c", 0, 0, 0.376]], "relaxed_in": "r²SCAN", "starting_structure": "a calculated one from the Alexandria database"}, "values": {"plasma_frequency_eV": 6.17, "rms_fermi_velocity_1e5_m_per_s": 6.58, "resistivity_times_mean_free_path_1e-16_ohm_m2": 9.13, "lowest_plasma_frequency_eV": 6.15, "highest_plasma_frequency_eV": 6.18, "resistivity_times_mean_free_path_along_best_axis_1e-16_ohm_m2": 9.12, "resistivity_times_mean_free_path_along_worst_axis_1e-16_ohm_m2": 9.15}, "ground_state": {"method": "r²SCAN", "program": "our DFT code", "energy_above_hull_meV_per_atom": 0, "magnetic_order": "none"}, "repeats": [{"of": "a sum over the Fermi surface", "report": ["Fermi surface at 300 K, on the structure that our DFT code relaxed, by BoltzTraP2 on VASP's bands in r²SCAN without spin–orbit coupling.", "The plasma frequency is 6.18 eV in the ab plane and 6.14 along c, with a root mean square of 6.17. The root-mean-square velocity is 6.56 × 10⁵ m/s. On its own k-mesh and at 300 K, this sum has 0.56 states per eV and atom at the Fermi level.", "With one mean free path for all electrons, the resistivity times that path is 9.11 × 10⁻¹⁶ Ω m² in the ab plane and 9.14 along c, with a harmonic mean of 9.12.", "Each run chooses its own uniform k-mesh, which here has 13,500 points, so part of any difference from another run may be the mesh's."], "run_times": {"this_calculation": ["BoltzTraP2, band interpolation and Boltzmann transport, 4 runs (8 atoms): from 9 s (5 bands, 58 irreducible k-points) to 16 s (6 bands, 1,248 irreducible k-points) on 4 vCPUs, summing to 48 s."]}}], "notes_on_the_results": {"notes": ["The plasma frequency is 6.18 eV in the ab plane and 6.15 along c, with a root mean square of 6.17. On their own k-mesh, these sums have 0.56 states per eV and atom at the Fermi level.", "The resistivity times λ is 9.12 × 10⁻¹⁶ Ω m² in the ab plane and 9.15 along c, with a harmonic mean of 9.13."]}, "run_times": {"this_property": ["Our DFT code, r²SCAN single point with band energies (8 atoms, 392 k-points, bands at 58 k-points): 16 s on 4 vCPUs (AMD EPYC).", "Our DFT code, r²SCAN single point with band energies, 6 runs (8 atoms, 392 k-points): from 8 s (bands at 169 k-points) to 22 s (bands at 1,248 k-points) on 16 vCPUs (AMD EPYC), summing to 79 s.", "BoltzTraP2, band interpolation and Boltzmann transport, 4 runs (8 atoms, 5 bands): from 8 s (58 irreducible k-points) to 16 s (1,248 irreducible k-points) on 4 vCPUs (AMD EPYC), summing to 45 s.", "Together these used 25 vCPU-minutes."]}}